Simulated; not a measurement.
{"formula": "Ba3PdAl10O20", "space_group": "C2/m", "property": "electric field gradients and quadrupole couplings", "method": {"name": "r²SCAN", "program": "dft", "known_error": "In our tests on 74 crystals, 83 quadrupole couplings of various elements lay typically 10% from the measured ones, and within 25% four times in five, though small ones can be far off."}, "notes": ["The gradients are for atoms at rest. Vzz is the tensor's principal value of largest size. A coupling is the size of eQVzz/h, for the isotope's tabulated quadrupole moment Q (Stone, IAEA, INDC(NDS)-0833, 2021). A site's number counts its element's sites in the structure's order.", "The remaining notes are on the crystal's structure and ground state.", "In our tests on compounds of Rh, Ir, Pd, Pt or Au with oxygen or a halogen, the gap in r²SCAN was typically 30 to 50% narrower than HSE06's, which may itself be too wide."], "caution": "Some of these results are doubtful; see the notes after them.", "values": {"sites": {"Ba1": {"Vzz_1e21_V_per_m2": -14.5, "asymmetry": 0.48, "isotope": "137Ba", "quadrupole_coupling_size_MHz": 82.8, "highest_NQR_line_MHz": 43.0}, "Ba2": {"Vzz_1e21_V_per_m2": -12.2, "asymmetry": 0.45, "isotope": "137Ba", "quadrupole_coupling_size_MHz": 69.7, "highest_NQR_line_MHz": 36.0}, "Pd": {"Vzz_1e21_V_per_m2": null}, "Al1": {"Vzz_1e21_V_per_m2": -0.51, "asymmetry": 0.19, "Vzz_axis": "towards a neighbouring O", "isotope": "27Al", "quadrupole_coupling_size_MHz": 1.81, "highest_NQR_line_MHz": 0.538}, "Al2": {"Vzz_1e21_V_per_m2": -1.75, "asymmetry": 0.58, "Vzz_axis": "at 19° to its shortest bond (to O)", "isotope": "27Al", "quadrupole_coupling_size_MHz": 6.22, "highest_NQR_line_MHz": 1.76}, "Al3": {"Vzz_1e21_V_per_m2": 0.54, "asymmetry": 0.66, "Vzz_axis": "at 75° to its shortest bond (to O)", "isotope": "27Al", "quadrupole_coupling_size_MHz": 1.91, "highest_NQR_line_MHz": 0.536}, "O1": {"Vzz_1e21_V_per_m2": 3.62, "asymmetry": 0.26, "isotope": "17O", "quadrupole_coupling_size_MHz": 2.24, "highest_NQR_line_MHz": 0.662}, "O2": {"Vzz_1e21_V_per_m2": 10.3, "asymmetry": 0.52, "isotope": "17O", "quadrupole_coupling_size_MHz": 6.37, "highest_NQR_line_MHz": 1.82}, "O3": {"Vzz_1e21_V_per_m2": 9.36, "asymmetry": 0.88, "isotope": "17O", "quadrupole_coupling_size_MHz": 5.79, "highest_NQR_line_MHz": 1.56}, "O4": {"Vzz_1e21_V_per_m2": -4.52, "asymmetry": 0.29, "isotope": "17O", "quadrupole_coupling_size_MHz": 2.8, "highest_NQR_line_MHz": 0.826}, "O5": {"Vzz_1e21_V_per_m2": 2.66, "asymmetry": 0.77, "isotope": "17O", "quadrupole_coupling_size_MHz": 1.64, "highest_NQR_line_MHz": 0.452}, "O6": {"Vzz_1e21_V_per_m2": 3.74, "asymmetry": 0.33, "isotope": "17O", "quadrupole_coupling_size_MHz": 2.32, "highest_NQR_line_MHz": 0.681}}}, "structure": {"cell": {"a": 15.597, "b": 11.328, "c": 5.031, "beta": 107.85}, "sites": [["Ba", "2a", 0, 0, 0], ["Ba", "4i", 0.2773, 0, 0.2553], ["Pd", "2b", 0, 0.5, 0], ["Al", "4h", 0, 0.3651, 0.5], ["Al", "8j", 0.1357, 0.287, 0.1647], ["Al", "8j", 0.147, 0.14, 0.6605], ["O", "4i", 0.1066, 0, 0.5331], ["O", "4i", 0.436, 0, 0.5967], ["O", "8j", 0.0702, 0.3753, 0.8817], ["O", "8j", 0.0855, 0.2553, 0.4344], ["O", "8j", 0.138, 0.1518, 0.999], ["O", "8j", 0.2387, 0.3563, 0.3085]], "relaxed_in": "r²SCAN", "starting_structure": "a guess, made by putting other elements into another crystal's structure, and relaxing or resizing it with learned potentials"}, "ground_state": {"method": "r²SCAN", "program": "dft", "energy_above_hull_meV_per_atom": 0, "magnetic_order": "none"}, "notes_on_the_results": {"notes": ["In 10²¹ V/m², Vzz comes out as −3.48 (asymmetry 0.41) at Pd. That isn't given as a value, since it's what is left of large parts that cancel, on which our codes have disagreed.", "By Löwdin's projections, Al1's p orbital along the axis of Vzz holds 0.42 electrons, and the two across it 0.42 each on average; Al2's p orbital along the axis of Vzz holds 0.42 electrons, and the two across it 0.40 each on average; Al3's p orbital along the axis of Vzz holds 0.41 electrons, and the two across it 0.40 each on average. These counts move charge from anions to cations, so they compare only between sites with like neighbours, and to about 0.03 electron. In our tests an imbalance of under 0.2 electron followed the gradient poorly.", "Where the asymmetry is near 1, Vzz's sign and axis say little."]}, "run_times": {"this_property": ["r²SCAN single point with electric field gradients (34 atoms, 96 k-points): 21 s on 16 vCPUs (AMD EPYC).", "r²SCAN single point (34 atoms, 96 k-points): 22 s on 16 vCPUs (AMD EPYC).", "Together these used 11 vCPU-minutes."]}}